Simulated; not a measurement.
{"material": "amorphous SiO₂/largely crystalline HfO₂ with an oxide layer of 50% Ga and 50% Sn", "family": "dipole layers between amorphous silica and largely crystalline hafnia", "design": {"dopant": "Sn", "codopant": "Ga", "share": 50}, "added_cations_1e14_per_cm2": {"Ga": 3.63, "Sn": 3.63}, "method": "Learned potentials made this structure. NEP89 quenched the two films, and PET-MAD relaxed them, and then, with every mass set to 25 u, melted the middle of the stack at 5000 K, held it at 3200 K for 4.5 ps, cooled it to 1400 K in 9 ps and then to 100 K, and relaxed it. r²SCAN at 500 eV (PAW, Γ point, dipole correction) then relaxed it for up to 12 steps, towards 0.12 eV/Å. Atoms tagged 0 stayed where the potentials put them, and those tagged 2 moved as one body. The undoped stacks' and crystalline oxides' values were calculated beforehand in the DFT code, with the same PAW files. A threshold shift is the vacuum step of a blank, which is the same stack with a layer of HfO₂, less this stack's.", "check_against_measurements": "This method missed its check: for six elements, differences between mean shifts were 0.32 V off, where 0.25 was allowed and predicting no change gives 0.44. That supports a large change's direction, and not its size. The other quantities are unchecked. No measured shift was compared for Ga. No measured shift was compared for Sn.", "limits": "There is no silicon channel, gate metal or fixed charge, and the layer was put at the interface by hand. The potentials have no explicit long-range electrostatics. PET-MAD's energies favour large dipoles more than r²SCAN's do, so it probably exaggerates differences between layers. The slab's free faces can set its gap. The melt's height is fixed by an assumed volume for each oxide, which the added thickness mostly repeats.", "note": "This is one small glass. Its step scatters from glass to glass by 0.6 to 1.2 V, depending on the layer, so only the mean of many is a prediction. A state's shares are as the DFT code divides it among the atoms, and another division would give other shares.", "zero_of_the_shifts": "The blank only adds HfO₂ to HfO₂, which should shift nothing, yet its vacuum step lies 0.26 ± 0.05 V from that of the stack with no layer, for an unknown cause. So the zero of these shifts is unsure by about that much, and those from the blank were mostly more negative than the measured ones.", "threshold_shift_of_all_cells_V": {"mean": 0.035, "standard_error": 0.071, "cells": 122, "mean_from_the_stack_with_no_layer": 0.296}, "r2SCAN": {"vacuum_step_hafnia_less_silica_eV": -1.747, "slab_gap_eV": 3.144, "highest_filled_state_shares": {"Si": 0.02, "O": 0.94, "Hf": 0.02, "Sn": 0.0, "Ga": 0.01}, "lowest_empty_state_shares": {"Si": 0.03, "O": 0.58, "Hf": 0.03, "Sn": 0.32, "Ga": 0.03}, "threshold_shift_V": -0.395, "largest_force_left_eV_per_angstrom": 0.101, "dopants": {"Ga": {"effective_coordination_number": 3.66, "oxygen_bond_angstrom": 1.831, "share_of_its_oxygens_on_Si": 0.43, "share_of_its_oxygens_on_Hf": 0.57}, "Sn": {"effective_coordination_number": 4.28, "oxygen_bond_angstrom": 1.978, "share_of_its_oxygens_on_Si": 0.29, "share_of_its_oxygens_on_Hf": 0.65}}, "Si_O_Si_bridges": 42, "oxygens_on_one_Si": 12, "O_O_bonds": 0}, "structure_from_the_learned_potentials": {"cell_angstrom": [10.5, 10.5, 29.0], "elements": "Si Si O O O Si O Si Si O O Si O O Si O O O O O O Si O O Si Si Si Si O O O Si O O O O Si O Si O O O O O Si O O O Si O O Si O Si O O Si O O O Si O Si O O O O O Si O Si O Hf O Hf O O O O O O O O O Hf Hf Hf Hf O O O O O O O Hf Hf Hf O O O O O Hf Hf O O O O Hf O Hf O O O Hf O Hf Hf O Hf O O Hf O O O O Hf Hf Hf O Hf O O O O O Hf O Hf O O O Sn O O Ga O O O O O Sn O O O Ga Sn Ga O O Ga O Sn O", "tags": "1101001110111000010010110100001001100010000000110111110001011111001110111111111111212121212221121122212222212222121221221212122121211121211112221111111111111111111111", "positions_angstrom": [[6.157, 8.414, 14.927], [5.839, 7.605, 9.496], [6.332, 1.3, 5.153], [2.632, 6.387, 12.513], [5.314, 8.679, 8.36], [4.929, 1.329, 6.007], [2.943, 4.97, 10.197], [8.02, 4.389, 10.52], [9.509, 0.878, 12.401], [9.841, 3.925, 6.88], [6.834, 5.393, 11.009], [8.247, 0.016, 9.889], [2.406, 8.818, 12.47], [1.359, 10.039, 5.4], [8.41, 9.022, 7.347], [3.289, 8.158, 5.58], [5.456, 6.79, 6.376], [9.389, 5.017, 11.148], [3.045, 9.826, 7.593], [9.927, 9.384, 6.918], [4.486, 6.967, 10.068], [8.284, 3.799, 7.342], [1.299, 0.557, 9.862], [0.196, 0.211, 13.321], [10.483, 0.13, 6.045], [9.638, 6.038, 12.43], [7.74, 1.018, 5.927], [6.879, 6.454, 7.071], [4.402, 2.863, 6.087], [0.426, 1.409, 6.915], [10.251, 1.977, 11.406], [3.821, 6.833, 6.359], [3.861, 0.31, 5.316], [5.955, 9.159, 16.407], [4.698, 8.938, 14.314], [8.003, 7.577, 6.742], [0.567, 2.962, 7.306], [3.082, 6.84, 7.837], [0.094, 1.682, 9.833], [7.867, 2.301, 6.914], [8.279, 9.181, 8.939], [9.19, 0.723, 5.174], [6.716, 6.516, 8.69], [3.444, 5.372, 5.733], [4.472, 10.071, 8.366], [1.948, 3.514, 6.732], [6.791, 0.789, 9.989], [3.996, 10.484, 9.862], [2.856, 9.693, 5.962], [4.509, 3.909, 14.53], [5.253, 3.183, 10.188], [3.078, 6.474, 9.457], [6.677, 8.005, 10.827], [6.304, 2.106, 10.85], [8.104, 3.951, 8.934], [0.556, 2.949, 8.924], [3.469, 4.04, 6.682], [10.293, 5.23, 13.665], [7.447, 10.14, 6.709], [8.855, 10.264, 11.371], [3.842, 3.746, 9.603], [2.497, 9.74, 16.473], [1.704, 7.435, 11.757], [0.126, 7.271, 12.02], [3.98, 4.497, 8.187], [5.157, 0.792, 7.54], [1.915, 7.388, 10.139], [9.276, 1.04, 9.152], [2.808, 1.03, 10.21], [7.414, 4.981, 6.646], [6.79, 6.759, 11.921], [8.193, 6.727, 12.75], [7.542, 6.509, 19.753], [9.312, 6.609, 16.187], [7.426, 1.209, 19.757], [2.542, 0.049, 19.525], [9.352, 7.404, 20.14], [8.034, 4.794, 18.897], [4.085, 8.107, 18.314], [7.409, 9.117, 14.257], [5.729, 5.334, 19.85], [9.379, 2.072, 20.005], [2.366, 9.489, 23.838], [5.772, 0.027, 20.037], [2.363, 2.805, 22.313], [2.257, 3.97, 18.266], [5.863, 8.054, 22.318], [4.598, 5.42, 15.821], [4.114, 6.65, 21.832], [5.866, 2.584, 20.18], [9.365, 9.485, 23.843], [7.613, 9.172, 22.026], [2.363, 1.429, 23.785], [4.702, 0.264, 17.857], [2.384, 2.542, 20.161], [4.116, 0.139, 23.41], [4.279, 10.305, 15.945], [9.343, 3.396, 18.146], [2.364, 6.679, 23.788], [0.614, 9.172, 22.023], [0.617, 6.651, 21.832], [0.249, 10.056, 18.599], [0.614, 3.922, 22.02], [5.864, 2.806, 22.313], [7.615, 0.138, 23.411], [2.362, 4.237, 23.839], [7.612, 6.652, 21.832], [3.342, 0.979, 14.429], [4.113, 1.401, 21.829], [7.614, 5.389, 23.412], [0.616, 1.4, 21.827], [9.364, 2.804, 22.312], [4.096, 2.831, 18.22], [5.865, 4.233, 23.842], [7.166, 7.397, 17.996], [4.114, 5.389, 23.414], [7.615, 1.4, 21.828], [5.916, 9.107, 18.504], [0.615, 5.388, 23.41], [9.364, 6.676, 23.786], [0.833, 1.233, 19.689], [4.114, 3.923, 22.025], [2.325, 7.845, 20.202], [9.364, 8.055, 22.317], [7.862, 10.019, 18.69], [4.117, 9.175, 22.021], [9.364, 1.424, 23.781], [0.784, 2.404, 18.096], [2.365, 8.055, 22.316], [4.071, 6.549, 19.638], [0.615, 0.139, 23.409], [5.894, 7.84, 20.194], [4.159, 1.303, 19.605], [6.472, 4.758, 16.696], [5.863, 9.483, 23.847], [4.124, 5.285, 17.8], [9.365, 4.235, 23.84], [9.012, 0.347, 16.075], [5.919, 3.912, 18.449], [7.433, 2.403, 18.152], [0.674, 6.53, 19.658], [5.865, 1.423, 23.78], [7.615, 3.923, 22.023], [5.861, 6.674, 23.788], [0.07, 5.199, 15.609], [2.866, 1.381, 11.791], [5.959, 1.08, 15.16], [7.598, 6.248, 16.545], [3.026, 2.384, 9.379], [8.39, 1.381, 13.419], [9.416, 3.749, 16.267], [5.612, 1.535, 12.191], [1.023, 7.422, 17.954], [2.095, 0.156, 13.097], [6.236, 6.836, 15.365], [3.472, 6.763, 15.122], [7.622, 2.965, 11.206], [3.856, 7.357, 13.441], [4.942, 2.175, 13.869], [9.293, 10.006, 17.55], [0.222, 4.775, 18.795], [2.465, 5.322, 19.765], [7.742, 0.365, 14.777], [5.538, 6.842, 12.895], [2.169, 8.979, 18.275], [1.804, 4.644, 16.406]]}, "structure_after_r2SCAN": {"cell_angstrom": [10.5, 10.5, 29.0], "elements": "Si Si O O O Si O Si Si O O Si O O Si O O O O O O Si O O Si Si Si Si O O O Si O O O O Si O Si O O O O O Si O O O Si O O Si O Si O O Si O O O Si O Si O O O O O Si O Si O Hf O Hf O O O O O O O O O Hf Hf Hf Hf O O O O O O O Hf Hf Hf O O O O O Hf Hf O O O O Hf O Hf O O O Hf O Hf Hf O Hf O O Hf O O O O Hf Hf Hf O Hf O O O O O Hf O Hf O O O Sn O O Ga O O O O O Sn O O O Ga Sn Ga O O Ga O Sn O", "tags": "1101001110111000010010110100001001100010000000110111110001011111001110111111111111212121212221121122212222212222121221221212122121211121211112221111111111111111111111", "positions_angstrom": [[6.082, 8.049, 14.871], [5.835, 7.598, 9.504], [6.332, 1.3, 5.153], [2.608, 6.304, 12.44], [5.314, 8.679, 8.36], [4.929, 1.329, 6.007], [2.959, 4.972, 10.198], [8.005, 4.333, 10.524], [9.432, 0.837, 12.412], [9.841, 3.925, 6.88], [6.824, 5.347, 10.999], [8.239, 0.021, 9.867], [2.287, 8.765, 12.404], [1.359, 10.039, 5.4], [8.41, 9.022, 7.347], [3.289, 8.158, 5.58], [5.456, 6.79, 6.376], [9.386, 4.91, 11.162], [3.045, 9.826, 7.593], [9.927, 9.384, 6.918], [4.47, 6.984, 10.076], [8.284, 3.799, 7.342], [1.291, 0.567, 9.908], [0.11, 0.18, 13.35], [10.483, 0.13, 6.045], [9.64, 5.902, 12.457], [7.74, 1.018, 5.927], [6.879, 6.454, 7.071], [4.402, 2.863, 6.087], [0.426, 1.409, 6.915], [10.199, 1.949, 11.437], [3.821, 6.833, 6.359], [3.861, 0.31, 5.316], [5.891, 8.771, 16.383], [4.598, 8.629, 14.34], [8.003, 7.577, 6.742], [0.567, 2.962, 7.306], [3.082, 6.84, 7.837], [0.085, 1.691, 9.857], [7.867, 2.301, 6.914], [8.279, 9.181, 8.939], [9.19, 0.723, 5.174], [6.716, 6.516, 8.69], [3.444, 5.372, 5.733], [4.472, 10.071, 8.366], [1.948, 3.514, 6.732], [6.779, 0.777, 9.931], [3.988, 10.482, 9.862], [2.856, 9.693, 5.962], [4.448, 3.592, 14.51], [5.263, 3.169, 10.17], [3.071, 6.473, 9.451], [6.684, 7.952, 10.847], [6.284, 2.065, 10.828], [8.104, 3.951, 8.934], [0.556, 2.949, 8.924], [3.469, 4.04, 6.682], [10.284, 5.069, 13.688], [7.447, 10.14, 6.709], [8.815, 10.24, 11.353], [3.848, 3.747, 9.609], [2.462, 9.318, 16.462], [1.665, 7.374, 11.728], [0.108, 7.136, 12.038], [3.98, 4.497, 8.187], [5.157, 0.792, 7.54], [1.872, 7.349, 10.111], [9.28, 1.047, 9.156], [2.808, 1.018, 10.255], [7.414, 4.981, 6.646], [6.818, 6.699, 11.924], [8.201, 6.597, 12.772], [7.455, 5.989, 19.738], [9.217, 6.246, 16.208], [7.347, 0.706, 19.728], [2.458, -0.47, 19.475], [9.273, 6.871, 20.133], [7.961, 4.288, 18.876], [4.008, 7.622, 18.3], [7.308, 8.824, 14.216], [5.649, 4.81, 19.823], [9.298, 1.556, 19.984], [2.283, 8.896, 23.826], [5.705, -0.495, 20.035], [2.281, 2.212, 22.3], [2.166, 3.481, 18.238], [5.781, 7.461, 22.306], [4.525, 5.061, 15.83], [4.032, 6.058, 21.82], [5.788, 2.061, 20.152], [9.283, 8.892, 23.831], [7.531, 8.58, 22.013], [2.281, 0.836, 23.773], [4.659, -0.186, 17.867], [2.292, 1.992, 20.152], [4.034, -0.453, 23.398], [4.221, 9.961, 15.94], [9.267, 2.907, 18.088], [2.282, 6.086, 23.776], [0.532, 8.579, 22.01], [0.534, 6.059, 21.819], [0.166, 9.555, 18.529], [0.531, 3.33, 22.008], [5.782, 2.213, 22.3], [7.533, -0.455, 23.399], [2.279, 3.644, 23.827], [7.53, 6.06, 21.82], [3.279, 0.707, 14.456], [4.03, 0.808, 21.816], [7.532, 4.796, 23.399], [0.534, 0.808, 21.815], [9.282, 2.212, 22.3], [4.004, 2.35, 18.216], [5.783, 3.641, 23.83], [7.074, 6.916, 17.995], [4.031, 4.796, 23.401], [7.533, 0.808, 21.816], [5.838, 8.618, 18.484], [0.532, 4.795, 23.398], [9.282, 6.083, 23.773], [0.744, 0.716, 19.655], [4.032, 3.33, 22.012], [2.243, 7.305, 20.186], [9.282, 7.462, 22.304], [7.792, 9.539, 18.644], [4.035, 8.582, 22.009], [9.282, 0.832, 23.769], [0.697, 1.904, 18.064], [2.283, 7.462, 22.303], [3.99, 6.034, 19.614], [0.533, -0.453, 23.396], [5.807, 7.308, 20.178], [4.078, 0.789, 19.595], [6.391, 4.334, 16.684], [5.781, 8.89, 23.834], [4.029, 4.82, 17.792], [9.282, 3.642, 23.828], [8.92, -0.034, 16.044], [5.844, 3.41, 18.419], [7.364, 1.913, 18.117], [0.598, 6.015, 19.646], [5.783, 0.83, 23.768], [7.532, 3.33, 22.01], [5.779, 6.081, 23.775], [0.011, 4.878, 15.632], [2.857, 1.3, 11.858], [5.884, 0.76, 15.129], [7.509, 5.822, 16.521], [3.014, 2.388, 9.451], [8.282, 1.226, 13.456], [9.363, 3.397, 16.237], [5.591, 1.426, 12.134], [0.983, 6.89, 17.923], [1.989, 0.053, 13.084], [6.155, 6.47, 15.366], [3.401, 6.381, 15.092], [7.605, 2.91, 11.211], [3.833, 7.084, 13.468], [4.876, 1.863, 13.846], [9.2, 9.554, 17.482], [0.138, 4.27, 18.783], [2.383, 4.795, 19.751], [7.667, 0.062, 14.729], [5.59, 6.785, 12.945], [2.093, 8.477, 18.212], [1.714, 4.225, 16.404]]}, "run_times": ["melt and quench of 2 cells with the learned potential PET-MAD, 64 runs (166 atoms): 2,485 to 5,979 s each on 4 vCPUs (AMD EPYC, Intel Xeon).", "r²SCAN relaxation, 128 runs (166 atoms): 150 to 1,558 s each on 16 vCPUs (AMD EPYC, Intel Xeon).", "HSE06 single point, 4 runs (166 atoms): 434 to 637 s each on 16 vCPUs (AMD EPYC)."]}